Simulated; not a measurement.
{"formula": "CsUCl5", "space_group": "C2/c", "property": "magnetic ordering temperature, exchange couplings and magnons", "method": {"name": "r²SCAN+U (U = 1 eV on uranium) fit to collinear orders' energies, with a classical Monte Carlo", "program": "The DFT code and UppASD 6.0.2", "known_error": "Our tests had too few crystals with such spins to give its error."}, "notes": ["These values belong to the calculated collinear order, which may well not be the real one, and another order would have others.", "The couplings are from the energies of collinear orders, with the relaxed crystal held. 12 runs were made, in cells of up to 28 atoms. The k-meshes have 12 to 24 points.", "The Curie–Weiss temperature is much rougher than an ordering temperature, and can have the wrong sign where couplings compete.", "With the same couplings, quantum spins S would have mean-field and Curie–Weiss temperatures (S + 1)/S times as large as these classical ones.", "With a U the couplings and magnons may still be too strong. Classical spins order too low, which can hide that in the temperature.", "The remaining notes are on the crystal's structure and ground state.", "The ground state's moments on uranium are the spins alone, without the orbital moments that spin–orbit coupling brings. The real moments on uranium, and their order, may be quite different, or they may vanish.", "In our tests on UO₂, CeO₂ and CeF₃, the gap in r²SCAN+U was about 1 to 3 eV too narrow (against the measured gaps in Chen and Kaltsoyannis, J. Phys. Chem. C 126, 11426, 2022; Lukens et al., Chemical Science, 2023; and Itoh et al., Journal of Luminescence, 2009).", "With spin–orbit coupling a gap in r²SCAN+U is usually too narrow, so it needn't be nearer the real one than the gap without.", "r²SCAN+U can choose the wrong magnetic order, or give one to a crystal that really has none."], "caution": "The crystal's structure or ground state is in some doubt; see the notes after the results.", "values": {"neel_temperature_K": null}, "structure": {"cell": {"a": 12.36, "b": 7.837, "c": 11.125, "beta": 114.55}, "sites": [["Cs", "4e", 0, 0.4974, 0.25], ["U", "4a", 0, 0, 0], ["Cl", "4e", 0, 0.0286, 0.25], ["Cl", "8f", 0.1256, 0.2774, 0.0487], ["Cl", "8f", 0.1851, 0.1892, 0.6069]], "relaxed_in": "r²SCAN+U (U = 1 eV on uranium)", "starting_structure": "a calculated one from the Alexandria database"}, "ground_state": {"method": "r²SCAN+U", "program": "dft", "energy_above_hull_meV_per_atom": 37, "magnetic_order": "antiferromagnetic"}, "notes_on_the_results": {"notes": ["Because of the f moments of U, none of the figures below is given as a value.", "They are fitted to E = −Σ J e·e over pairs of unit vectors, so a positive J favours parallel spins. There are 5 couplings, out to 7.8 Å, which take in those of longer bonds. Of the couplings, 3 are too small to tell from none, and taken as none. The fit misses the energies by 0.01 meV per spin, where those energies span 0.94 meV per spin. The spins are U 2.0 μB, by the orders' net moments. Spin–orbit coupling is left out, and the functional describes the f moments of U badly, so what follows may be far from the truth.", "The chief couplings in meV, each with the first atom's number of such neighbours and how their spins lie: U–U −0.44 (2 at 5.56 Å, opposed), −0.02 (2 at 7.32 Å, parallel).", "All of one atom's couplings add up to: U +0.84 meV. In such a sum each counts as positive where it favours this order. In the model, parallel spins lie 0.88 meV per spin above this order, with the structure held.", "Cooled in UppASD, the model ends in another collinear order, 0.04 meV per spin below this order. That gain is 9.2% of the cooled state's energy. In that state the U–U pairs at 7.32 Å that are parallel in this order have a mean cosine of −1.00.", "In a classical Monte Carlo (UppASD) the cooled state orders at 1.0 K, against 3.6 K in mean field. That state isn't the collinear order that was calculated. The Curie–Weiss temperature is −3.6 K for these classical spins.", "The remaining notes are on the crystal's structure and ground state.", "The crystal's relaxation moved far from the starting structure."]}, "run_times": {"this_property": ["r²SCAN+U single point, 11 runs (spin-polarised): from 77 s (14 atoms, 24 k-points) to 7.0 min (28 atoms, 12 k-points) on 16 vCPUs, summing to 40 min.", "r²SCAN+U single point (14 atoms, 24 k-points, spin-polarised): 6.0 min on 4 vCPUs (Intel Xeon).", "UppASD, classical Heisenberg Monte Carlo temperature scan with the model's ground state (2 spins and 4 couplings per cell, supercells of some thousands of spins): 23 s on 16 vCPUs (Intel Xeon).", "Together these used 11 vCPU-hours."]}}